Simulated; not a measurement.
{"material": "perovskite BaTiO₃ with 3 Nd for Ba and 3 Al for Ti in 8 formula units, with its cations in a quasi-random order, stress-free", "wanted": "its permittivity, soft modes and gap, as a capacitor's dielectric", "series": ["perovskite ATiO₃ with 3 Nd for A and 3 Al for Ti in 8 formula units, with its cations in a quasi-random order, stress-free: A changes", "perovskite BaTiO₃ with 3 M for Ba and 3 Al for Ti in 8 formula units, with its cations in a quasi-random order, stress-free: M changes", "perovskite BaTiO₃ with n times 1 Nd for Ba and 1 Al for Ti, with its cations in a quasi-random order, stress-free: the share changes"], "method": "Plane-wave PAW DFT in VASP 6.6.1 (a patched build, r10), at 0 K and without spin, in a neutral periodic cell, Ba₅Nd₃Ti₅Al₃O₂₄. It has a cutoff of 600 eV, mostly the GW potentials, a correction for Pulay stress, and 8 k-points, moved a quarter of a step off Γ. The 4f shell of Nd is held in the core. Its cations' order is the one in that cell whose pair correlations are nearest to a random alloy's. The learned potential PET-MAD searched for distortions from 34 shaken starts, and PBEsol relaxed its lowest minimum. As the cell repeats, its added Nd and Al atoms form endless sheets of sites under 4 Å apart. Each functional relaxed the atoms and the lattice itself, and went on downhill wherever a vibration at Γ was unstable, alone or with a strain, whose stiffness was taken from the learned potential. So only distortions with this cell's period were tried. Force constants are by central differences: along all 117 directions in PBEsol, and along the soft and polar ones (19 in r²SCAN+rVV10 and 19 in the LDA) in the others, with PBEsol's between the rest. Optical permittivities and Born charges are by perturbation theory, which VASP doesn't have for meta-GGAs. So each permittivity that is labelled r²SCAN+rVV10 has that functional's structure and forces, but PBEsol's optical part and Born charges on that structure. For fields of 1 MV/cm, the atoms are relaxed at fixed strain under the field's forces on their zero-field Born charges, with the symmetry that the field leaves. Gaps are on a finer mesh through Γ. A hybrid's is for the r²SCAN+rVV10 structure, as PBEsol's gap there plus the hybrid's change from it on a coarse mesh. The dielectric-dependent hybrid is PBE0 with its share of exact exchange set to 1 over PBEsol's mean optical permittivity there.", "definitions": "Permittivities are relative and at fixed strain, for one domain with classical ions at 0 K, and have no part from moving walls, hopping defects or carriers. a, b and c are the conventional axes of the ideal perovskite structure, as this cell deforms them. Where it shears them, values along a, b and c are along the three perpendicular directions that lie nearest to them. A mean is a third of the trace. A numerical range is for every force constant being 0.1 eV/Å² stiffer or softer, and a permittivity is given as over a value where a direction that carries a dipole is too flat to resolve. The permittivity between two fields is the change in electric displacement over the change in field, each applied to the relaxed cell. An axis's soft mode is the lowest transverse vibration that gives at least a tenth of the ions' permittivity along it, or else the one that gives most. Where several give about a tenth, a slight change in the forces can change which that is. A negative frequency is an imaginary one. A polar distortion is one that allows a polarisation which the ions on their ideal sites wouldn't, and may be only a dopant's off-centring. Shifts are from the nearest ideal sites, less the anions' mean shift. Their polarisation has no part from the electrons, and includes that of the atoms that move around a dopant or vacancy, which isn't ferroelectricity. Space groups hold within 0.012 Å, and coordinations are Hoppe's effective ones. A cell's framework is the bonds of the cations on Ti's sites, up to 1.3 times each one's mean length. The cell counts as its phase while it keeps most of the ideal framework's bonds, gains few others, and keeps roughly its shape, so it may be tilted, distorted, or rebuilt around a dopant.", "known_errors": ["Against measurements, where the first method is judged by marks that were set beforehand. In these checks alone, a cell with any polar distortion counts as having a 1/ε of 0, since none of the measured crystals is ferroelectric.", "1/ε of titanates and KTaO₃ at room temperature, in r²SCAN+rVV10, PBEsol and the LDA: 5 values are off by a mean 46%, 61% and 32%, or with signs −43%, −61% and −12% (mark 20%). That misses. Scored again afterwards, with each polar cell's own permittivity: 5 values are off by a mean 36%, 42% and 32%, or with signs −33%, −41% and −12%.", "1/ε of rutile, titanates and BaZrO₃ under 50 K, in r²SCAN+rVV10, PBEsol and the LDA: 6 values are off by a mean 32%, 49% and 31%, or with signs −27%, −49% and −2.7% (mark 20%). That misses.", "1/ε between undoped oxides or their axes, in r²SCAN+rVV10, PBEsol and the LDA: 20 changes are off by 23%, 24% and 26% of their mean size (mark 50%); the sign is right in 20, 20 and 20 of 20 (mark 80%). That passes. Scored again afterwards, with each polar cell's own permittivity: 20 changes are off by 24%, 26% and 26% of their mean size; the sign is right in 20, 19 and 20 of 20.", "1/ε with doping or alloying, in rutile, perovskites and MgO, where Al in rutile has only a sign, in r²SCAN+rVV10, PBEsol and the LDA: 7 changes are off by 132%, 122% and 136% of their mean size (mark 50%); the sign is right in 8, 5 and 7 of 10 (mark 80%). That misses. Scored again afterwards, with each polar cell's own permittivity: 7 changes are off by 62%, 72% and 63% of their mean size; the sign is right in 8, 6 and 7 of 10.", "Whether a crystal, alloy or strained film is ferroelectric when cold, in r²SCAN+rVV10, PBEsol and the LDA: it's right in 17, 15 and 17 of 19 (mark 80%). That passes.", "SrTiO₃'s permittivity between ±1 MV/cm at room temperature, from a fit that is probably extrapolated, and which of two directions in rutile a field lowers more, in r²SCAN+rVV10, PBEsol and the LDA: 1 value is off by 39%, 54% and 17%, or with signs 39%, 54% and 17% (mark 30%); the sign is right in 1, 1 and 1 of 1 (mark 100%). That misses.", "Undoped oxides' soft modes at room temperature, in r²SCAN+rVV10, PBEsol and the LDA: 11 values are off by a mean 17%, 27% and 15%, or with signs −14%, −27% and −9% (mark 15%). That misses.", "Undoped oxides' lattice constants at room temperature, in r²SCAN+rVV10, PBEsol and the LDA: 12 values are off by a mean 0.2%, 0.3% and 1.2%, or with signs −0.2%, −0.3% and −1.2% (mark 0.5%). That passes.", "Undoped oxides' optical permittivity, which for the first method is PBEsol's on its structure, in r²SCAN+rVV10, PBEsol and the LDA: 7 values are off by a mean 15%, 16% and 15%, or with signs 15%, 16% and 15% (mark 10%). That misses.", "Undoped oxides' gaps, mostly optical ones, in HSE06, the dielectric-dependent hybrid, r²SCAN+rVV10, PBEsol and the LDA: 18 values are off by a mean 8%, 6%, 29%, 42% and 40%, or with signs −2.6%, 3.0%, −29%, −42% and −40% (mark 10%); 11 changes are off by 38%, 20%, 38%, 48% and 43% of their mean size (mark 50%); the sign is right in 10, 11, 10, 9 and 10 of 11 (mark 80%). That passes.", "A ferroelectric cell's permittivity is that of one frozen domain. So a dopant or strain that makes it more polar can lower it here, and yet raise it at room temperature, by bringing the Curie point nearer. No such permittivity has a check against measurements.", "A finer k-mesh moved a soft mode's force constant by up to 0.1 eV/Å² in rutile, anatase and SrTiO₃, which is about 3% of a permittivity of 100, and 30% of one of 1,000. Equivalent axes can differ by as much. Four cases were repeated whole on finer meshes, which moved their gaps by under 1%.", "In the first 63 repeats in Quantum ESPRESSO, with other potentials, PBEsol's 1/ε differed by a median 3%. Soft crystals differed more: KTaO₃'s permittivity was about 330 here and 2,500 there, and BaO's 109 and 75.", "A doped cell is one arrangement, and not an average over them. So the arrangement, and the cell's shape, can decide the sign of a change, and of a trend with the share.", "The learned potential slightly favours polar forms. Of the first 135 cells that were searched again from another seed, two ended lower, by 1 and 4 meV per formula unit. "], "doubts": ["Some of these results are doubtful; see the notes after them."], "static_permittivity_along_a_b_c": {"r²SCAN+rVV10": [295, 125, 58.0], "PBEsol": [438, 111, 63.4], "LDA": [145, 113, 53.2]}, "mean_static_permittivity": {"r²SCAN+rVV10": 159, "PBEsol": 204, "LDA": 104}, "principal_static_permittivities": {"r²SCAN+rVV10": [56.8, 125, 296], "PBEsol": [61.1, 111, 440], "LDA": [52.2, 113, 146]}, "optical_permittivity_along_a_b_c": {"PBEsol on the r²SCAN+rVV10 structure": [5.78, 5.75, 5.67], "PBEsol": [5.75, 5.73, 5.65], "LDA": [5.75, 5.77, 5.66]}, "along a (the most polarisable axis in PBEsol)": {"static_permittivity's_numerical_range": {"r²SCAN+rVV10": [244, 405], "PBEsol": [334, 650], "LDA": [134, 160]}, "permittivity_between_fields_of_±1_MV_per_cm": {"r²SCAN+rVV10": 164, "PBEsol": 131, "LDA": 107}, "polarisation_gained_in_each_field_uC_per_cm2": {"r²SCAN+rVV10": [13.66, 15.12], "PBEsol": [11.25, 11.7], "LDA": [9.32, 9.49]}, "energy_stored_in_each_field_J_per_cm3": {"r²SCAN+rVV10": [3.88, 5.41], "PBEsol": [4.08, 4.43], "LDA": [4.03, 4.25]}}, "soft_mode_along_a_b_c_per_cm": {"r²SCAN+rVV10": [47, 64, 154], "PBEsol": [47, 63, 147], "LDA": [74, 65, 156]}, "its_share_of_the_ions'_permittivity": {"r²SCAN+rVV10": [0.45, 0.37, 0.23], "PBEsol": [0.85, 0.17, 0.24], "LDA": [0.34, 0.19, 0.16]}, "the_cell's_lowest_and_highest_optical_vibration_per_cm": {"PBEsol": [47, 802]}, "gap_eV": {"r²SCAN+rVV10": 2.18, "PBEsol": 1.87, "LDA": 1.79, "HSE06": 3.29, "dielectric-dependent hybrid": 3.35}, "dielectric-dependent_hybrid's_share_of_exact_exchange": 0.174, "space_group": {"r²SCAN+rVV10": "P1, with a polar distortion", "PBEsol": "P1, with a polar distortion", "LDA": "P1, with a polar distortion"}, "a_b_c_A": {"r²SCAN+rVV10": [3.906, 3.912, 3.891], "PBEsol": [3.895, 3.905, 3.886], "LDA": [3.864, 3.87, 3.854]}, "angles_deg": {"r²SCAN+rVV10": [90.0, 90.0, 90.0], "PBEsol": [90.1, 90.0, 90.0], "LDA": [90.1, 90.0, 90.0]}, "volume_per_formula_unit_A3": {"r²SCAN+rVV10": 59.46, "PBEsol": 59.11, "LDA": 57.62}, "mean_polar_shift_of_Ti_along_a_b_c_A": {"r²SCAN+rVV10": [0.006, -0.036, 0.026], "PBEsol": [0.006, -0.044, 0.025], "LDA": [0.004, -0.026, 0.019]}, "polarisation_of_the_ions'_shifts_by_formal_charges_uC_per_cm2": {"r²SCAN+rVV10": 7.6, "PBEsol": 8.8, "LDA": 6.4}, "mean_angle_at_the_anions_that_join_octahedra_deg": {"r²SCAN+rVV10": 174.3, "PBEsol": 172.2, "LDA": 172.5}, "what_explains_them_in_r²SCAN+rVV10": {"by_element": {"Ba": {"mean_bond_A": 2.799, "shortest_bond_A": 2.698, "coordination": 11.8, "largest_shift_A": 0.06, "mean_PBEsol_born_charge_along_a_b_c_e": [2.85, 2.86, 2.9]}, "Nd": {"mean_bond_A": 2.654, "shortest_bond_A": 2.472, "coordination": 11.1, "largest_shift_A": 0.2, "mean_PBEsol_born_charge_along_a_b_c_e": [4.29, 4.31, 4.04]}, "Ti": {"mean_bond_A": 1.956, "shortest_bond_A": 1.896, "coordination": 6.0, "largest_shift_A": 0.07, "mean_PBEsol_born_charge_along_a_b_c_e": [6.72, 6.63, 6.08]}, "Al": {"mean_bond_A": 1.946, "shortest_bond_A": 1.909, "coordination": 6.0, "largest_shift_A": 0.03, "mean_PBEsol_born_charge_along_a_b_c_e": [3.32, 3.32, 3.97]}, "O": {"largest_shift_A": 0.18, "mean_PBEsol_born_charge_along_a_b_c_e": [-2.95, -2.93, -2.87]}}, "framework's_bonds": {"ideal": 48, "lost": 0, "new": 0}, "valence_edge": {"over_the_mean_potential_at_the_oxygen_cores_eV": 122.15, "elements'_shares": {"O": 0.98}}, "conduction_edge": {"over_the_mean_potential_at_the_oxygen_cores_eV": 124.33, "elements'_shares": {"Ti": 0.95}}}, "changes": {"from": "perovskite BaTiO₃, stress-free", "1000 over the mean static permittivity": {"r²SCAN+rVV10": -14.2, "PBEsol": -13.0, "LDA": -1.6, "methods_agree_on_the_sign": "yes"}, "the permittivity between fields of ±1 MV/cm along the most polarisable axis": {"r²SCAN+rVV10": 110.6, "PBEsol": 64.6, "LDA": -152.0, "methods_agree_on_the_sign": "no"}, "the gap, in eV": {"r²SCAN+rVV10": -0.57, "PBEsol": -0.45, "LDA": -0.34, "HSE06": -0.58, "dielectric-dependent hybrid": -0.53, "methods_agree_on_the_sign": "yes"}}, "r²SCAN+rVV10_structure": {"cell_A": [[7.812, -0.001, 0.001], [-0.001, 7.825, -0.002], [0.001, -0.002, 7.782]], "fractional_positions": {"Ba": "0.9978 0.0027 0.9910; 0.9987 0.0004 0.5053; 0.9982 0.4978 0.9956; 0.5016 0.0009 0.9957; 0.5021 0.4981 0.9943", "Nd": "0.9939 0.4846 0.5173; 0.5082 0.9987 0.5186; 0.5058 0.4922 0.5137", "Ti": "0.2516 0.2468 0.2527; 0.2517 0.7453 0.2555; 0.2507 0.7489 0.7488; 0.7496 0.2479 0.2511; 0.7489 0.7467 0.2519", "Al": "0.2510 0.2505 0.7464; 0.7490 0.2497 0.7476; 0.7489 0.7483 0.7465", "O": "0.2534 0.2531 0.9983; 0.9985 0.2625 0.2591; 0.2532 0.0028 0.2567; 0.2481 0.2591 0.5012; 0.9999 0.2601 0.7406; 0.2602 0.0025 0.7384; 0.2462 0.7491 0.9974; 0.0002 0.7409 0.2663; 0.2555 0.5031 0.2646; 0.2692 0.7531 0.4984; 0.9985 0.7387 0.7309; 0.2525 0.4988 0.7295; 0.7463 0.2520 0.9993; 0.4999 0.2523 0.2716; 0.7438 0.0026 0.2606; 0.7493 0.2579 0.5024; 0.4997 0.2526 0.7261; 0.7383 0.0001 0.7377; 0.7543 0.7488 0.9984; 0.4997 0.7527 0.2523; 0.7437 0.5012 0.2676; 0.7319 0.7496 0.5013; 0.5021 0.7463 0.7402; 0.7479 0.5003 0.7292"}}, "notes_on_the_results": {"doubts": ["In r²SCAN+rVV10 and PBEsol a vibration that carries a dipole is so soft that the static permittivity along a (the most polarisable axis in PBEsol) is uncertain by more than 20%.", "The functionals differ more than twofold on the static permittivity along a (the most polarisable axis in PBEsol).", "In r²SCAN+rVV10, PBEsol and the LDA the cell is polar, so its permittivity may be a frozen ferroelectric's, and far from that at room temperature."]}, "run_times": ["a search with the learned potential PET-MAD, 3 runs (20 to 40 atoms): 71 to 112 s each on 16 vCPUs (AMD EPYC, Intel Xeon).", "PBEsol relaxation in VASP, 2 runs (40 atoms): 384 to 735 s each on 32 vCPUs (AMD EPYC, Intel Xeon).", "PBEsol forces on displaced atoms in VASP, 13 runs (40 atoms): 1,234 to 2,670 s each on 32 vCPUs (AMD EPYC, Intel Xeon).", "r²SCAN+rVV10 relaxation in VASP, 2 runs (40 atoms): 1,221 to 1,515 s each on 32 vCPUs (AMD EPYC, Intel Xeon).", "PBEsol permittivity and Born charges by perturbation theory in VASP, 2 runs (40 atoms): 1,606 to 1,909 s each on 32 vCPUs (AMD EPYC).", "r²SCAN+rVV10 forces on displaced atoms in VASP, 7 runs (40 atoms): 1,034 to 1,601 s each on 32 vCPUs (AMD EPYC, Intel Xeon).", "r²SCAN+rVV10 relaxation under constant forces in VASP, 8 runs (40 atoms): 652 to 2,200 s each on 32 vCPUs (AMD EPYC, Intel Xeon).", "r²SCAN+rVV10 levels on a fine mesh in VASP (40 atoms): 942 s on 32 vCPUs (AMD EPYC).", "PBEsol relaxation under constant forces in VASP, 2 runs (40 atoms): 422 to 815 s each on 32 vCPUs (AMD EPYC, Intel Xeon).", "PBEsol levels on a fine mesh in VASP, 2 runs (40 atoms): 376 to 833 s each on 32 vCPUs (AMD EPYC, Intel Xeon).", "LDA relaxation in VASP (40 atoms): 523 s on 32 vCPUs (Intel Xeon).", "LDA forces on displaced atoms in VASP, 4 runs (40 atoms): 341 to 1,440 s each on 32 vCPUs (AMD EPYC, Intel Xeon).", "LDA permittivity and Born charges by perturbation theory in VASP (40 atoms): 2,529 s on 32 vCPUs (Intel Xeon).", "LDA relaxation under constant forces in VASP, 2 runs (40 atoms): 427 to 685 s each on 32 vCPUs (Intel Xeon).", "LDA levels on a fine mesh in VASP (40 atoms): 408 s on 32 vCPUs (AMD EPYC).", "HSE06 single point in VASP, 3 runs (20 to 40 atoms): 289 to 1,198 s each on 32 vCPUs (AMD EPYC).", "dielectric-dependent hybrid single point in VASP (40 atoms): 1,145 s on 32 vCPUs (Intel Xeon).", "PBEsol relaxation in VASP, 6 runs (20 atoms): 75 to 265 s each on 16 vCPUs (AMD EPYC, Intel Xeon).", "PBEsol forces on displaced atoms in VASP, 4 runs (20 atoms): 328 to 845 s each on 16 vCPUs (AMD EPYC).", "r²SCAN+rVV10 relaxation in VASP, 4 runs (20 atoms): 366 to 1,280 s each on 16 vCPUs (AMD EPYC).", "PBEsol permittivity and Born charges by perturbation theory in VASP, 2 runs (20 atoms): 369 to 1,120 s each on 16 vCPUs (AMD EPYC, Intel Xeon).", "r²SCAN+rVV10 forces on displaced atoms in VASP, 8 runs (20 atoms): 351 to 859 s each on 16 vCPUs (AMD EPYC).", "LDA relaxation in VASP, 3 runs (20 atoms): 174 to 432 s each on 16 vCPUs (AMD EPYC, Intel Xeon).", "LDA forces on displaced atoms in VASP, 4 runs (20 atoms): 147 to 547 s each on 16 vCPUs (AMD EPYC, Intel Xeon).", "PBEsol levels on a fine mesh in VASP, 2 runs (20 atoms): 79 to 291 s each on 16 vCPUs (AMD EPYC)."]}